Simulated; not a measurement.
{"formula": "K3FeS3", "space_group": "P2_1/c", "property": "band gap and magnetic moments under pressure", "method": {"name": "r²SCAN+rVV10, from cells of slightly less and more volume with the shape and atoms relaxed, at 0 K", "program": "dft", "known_error": "In our tests of r²SCAN on nine mostly stiff crystals without moments, the gap's dE/d ln V was on average 1.0 eV from the measured one and its dE/dP 7 meV per GPa, though a soft crystal's error per GPa can be many times that, and those tests say nothing of a magnet's slopes."}, "notes": ["The remaining notes are on the crystal's structure and ground state.", "Without a U, the gap in r²SCAN+rVV10 of a compound with moments on an open d shell can be several times too narrow.", "r²SCAN+rVV10 can choose the wrong magnetic order, or give one to a crystal that really has none."], "caution": "Some of these results are doubtful; see the notes after them.", "structure": {"cell": {"a": 7.672, "b": 12.327, "c": 9.96, "beta": 127.49}, "sites": [["K", "4e", 0.1132, 0.133, 0.479], ["K", "4e", 0.1463, 0.0763, 0.8925], ["K", "4e", 0.3747, 0.6871, 0.5793], ["Fe", "4e", 0.4385, 0.0565, 0.3465], ["S", "4e", 0.1447, 0.1671, 0.1891], ["S", "4e", 0.352, 0.6132, 0.8776], ["S", "4e", 0.374, 0.5496, 0.2589]], "relaxed_in": "r²SCAN+rVV10", "starting_structure": "a calculated one from the Materials Project"}, "values": {"gap_slope_with_pressure_meV_per_GPa": -9.8, "gap_slope_with_log_volume_eV": 0.22, "least_direct_gap_slope_with_log_volume_eV": 0.22, "log_moment_slope_with_log_volume": 0.09, "hydrostatic_bulk_modulus_GPa": 22.6}, "ground_state": {"method": "r²SCAN+rVV10", "program": "dft", "energy_above_hull_meV_per_atom": 0, "band_gap_eV": 1.7, "magnetic_order": "antiferromagnetic"}, "notes_on_the_results": {"notes": ["With 2% less and more volume (steps of 0.02 in ln V), and the shape and atoms relaxed, in the same magnetic order, the pressure changes by +0.48 and −0.42 GPa, which is a bulk modulus of 22.6 GPa. Each 1% of volume changes a by 0.27%, b by 0.47% and c by 0.37%, and the angles too.", "The r²SCAN+rVV10 gap changes by −7 meV when squeezed and by +2 meV when stretched, so dE/d ln V is 0.22 eV and dE/dP is −9.8 meV per GPa. The two sides differ, so that slope is rough.", "The least direct gap changes by −5 meV when squeezed and by +4 meV when stretched, so its dE/d ln V is 0.22 eV and its dE/dP is −9.7 meV per GPa.", "The integral of the spin density's size, which is 0.64 μB per atom, changes by −0.20% when squeezed and by +0.18% when stretched, so d ln m/d ln V is 0.09.", "A slope of under 1 eV in the volume is within the method's error, so even its sign is unsure."]}, "run_times": {"this_property": ["r²SCAN+rVV10 relaxation in a fixed cell, 9 runs (56 atoms, 36 k-points, spin-polarised): from 66 s (3 steps) to 1.8 min (4 steps) on 16 vCPUs (AMD EPYC), summing to 13 min.", "r²SCAN+rVV10 single point with band energies, 3 runs (56 atoms, 36 k-points, spin-polarised): from 76 s (bands at 19 k-points) to 93 s (bands at 20 k-points) on 16 vCPUs (AMD EPYC), summing to 4.4 min.", "Together these used 4.6 vCPU-hours."]}}